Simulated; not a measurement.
{"formula": "AgBi3O2(PO4)2", "space_group": "P1", "property": "relaxed structure and formation energy", "method": {"name": "r²SCAN", "program": "dft", "known_error": "On oxides and halides in our tests, it missed measured formation enthalpies by 0.07 eV per atom and volumes by 1% on average. Its competing phases and elements may have used any of our builds. Put on one zero, their energies agreed within 0.13 meV per atom in nine of ten, but about one magnetic run in fifty ended in another state."}, "notes": ["A learned potential took the relaxation's first steps, and DFT finished it. No distortion of lower symmetry was looked for, except any that an order of spins or orbitals brings, so the crystal may be unstable against one.", "The values with spin–orbit coupling rest on a further run, with no atom moved. All the others leave it out. In our tests on four compounds of Pb, formation energies lay 0.12 eV per atom below measured enthalpies on average without the coupling, and 0.03 below with it.", "The hull is built from a list of measured and predicted phases of these elements, in the same method. Most of those were relaxed by a learned potential and then loosely by DFT, which in a few left the potential's cell as it was.", "In our tests the cohesive energies of 22 transition metals missed by 0.4 eV per atom on average, and a compound carries its elements' errors in proportion.", "Without spin–orbit coupling, which lowers free atoms of Tl, Pb, Bi and Po, the cohesive energy is too high.", "A label such as Bi1 counts that element's sites, in the structure's order.", "The formation energy is relative to fcc Ag, rhombohedral Bi, black P (measured enthalpies usually start from red P or else from white P, which lies higher) and O₂ molecules.", "Our list of phases has no other structure of this formula, so none was compared.", "r²SCAN puts Cu's and Ag's filled d levels too high, so such a compound's gap is typically 0.8 to 1.5 eV too narrow, and can close.", "With spin–orbit coupling a gap in r²SCAN is usually too narrow, so it needn't be nearer the real one than the gap without."], "structure": {"cell": {"a": 5.673, "b": 6.636, "c": 6.885, "alpha": 105.64, "beta": 109.56, "gamma": 99.34}, "sites": [["Ag", "1a", 0, 0, 0], ["Bi", "1a", 0.18, 0.5857, 0.072], ["Bi", "1a", 0.4304, 0.1922, 0.7336], ["Bi", "1a", 0.7499, 0.4104, 0.327], ["P", "1a", 0.3911, 0.6506, 0.6555], ["P", "1a", 0.8098, 0.9665, 0.4295], ["O", "1a", 0.2112, 0.6411, 0.4251], ["O", "1a", 0.2132, 0.5123, 0.7303], ["O", "1a", 0.3527, 0.3189, 0.064], ["O", "1a", 0.5036, 0.8876, 0.8157], ["O", "1a", 0.5965, 0.0818, 0.4408], ["O", "1a", 0.6054, 0.5406, 0.6436], ["O", "1a", 0.6696, 0.7254, 0.2754], ["O", "1a", 0.8249, 0.3502, 0.0138], ["O", "1a", 0.9751, 0.0839, 0.3334], ["O", "1a", 0.9912, 0.9746, 0.6555]], "relaxed_in": "r²SCAN", "before_relaxation": {"source": "a guess, made by putting other elements into another crystal's structure, and relaxing or resizing it with learned potentials", "space_group": "P1", "cell": {"a": 5.678, "b": 6.638, "c": 6.897, "alpha": 105.97, "beta": 109.27, "gamma": 99.38}, "sites": [["Ag", "1a", 0, 0, 0], ["Bi", "1a", 0.1826, 0.5872, 0.0774], ["Bi", "1a", 0.4301, 0.1918, 0.7368], ["Bi", "1a", 0.7505, 0.4078, 0.3286], ["P", "1a", 0.3919, 0.6498, 0.6591], ["P", "1a", 0.8088, 0.9645, 0.4283], ["O", "1a", 0.2119, 0.6381, 0.4291], ["O", "1a", 0.2156, 0.5114, 0.7355], ["O", "1a", 0.3527, 0.3169, 0.0654], ["O", "1a", 0.5029, 0.8874, 0.8192], ["O", "1a", 0.5937, 0.0782, 0.4368], ["O", "1a", 0.6067, 0.5406, 0.6471], ["O", "1a", 0.6704, 0.7222, 0.2744], ["O", "1a", 0.8244, 0.3504, 0.0166], ["O", "1a", 0.9759, 0.0811, 0.3331], ["O", "1a", 0.9883, 0.9751, 0.6547]]}}, "values": {"formation_energy_eV_per_atom": -1.783, "energy_above_hull_meV_per_atom": 5, "cohesive_energy_eV_per_atom": 4.59, "band_gap_eV": 2.65, "gap_is_direct": false, "least_direct_gap_eV": 2.8, "density_g_per_cm3": 7.03, "volume_Å3_per_atom": 14.12, "magnetic_order": "none", "formation_energy_with_spin_orbit_eV_per_atom": -1.688, "band_gap_with_spin_orbit_eV": 2.19, "least_direct_gap_with_spin_orbit_eV": 2.37, "dimensions_of_bonding": 3, "is_polar": true, "nearest_neighbours_Å": {"P–O": 1.53, "Bi–O": 2.16, "Ag–O": 2.27}, "neighbours": {"Ag": "5 O at 2.27 to 2.66 Å and 1 Bi at 3.19 Å", "Bi1": "5 O at 2.16 to 2.53 Å and 1 Ag at 3.19 Å", "Bi2 and Bi3": "8 O at 2.23 to 2.93 Å [more O from 3.46 Å]", "P1 and P2": "4 O at 1.53 to 1.56 Å", "O1, O5, O6 and O7": "1 P at 1.53 to 1.56 Å and 2 Bi at 2.30 to 2.67 Å", "O2": "1 P at 1.56 Å and 3 Bi (1 at 2.35, 1 at 2.62 and 1 at 2.93 Å)", "O3": "3 Bi (1 at 2.16, 1 at 2.23 and 1 at 2.42 Å) and 1 Ag at 2.49 Å", "O4 and O10": "1 P at 1.53 to 1.54 Å, 1 Bi at 2.30 to 2.47 Å and 1 Ag at 2.31 to 2.55 Å", "O8": "3 Bi (1 at 2.18, 1 at 2.26 and 1 at 2.28 Å) and 1 Ag at 2.66 Å", "O9": "1 P at 1.54 Å, 1 Ag at 2.27 Å (P–O–Ag 134°) and 2 Bi at 2.69 and 2.89 Å"}, "shortest_distances_of_other_pairs_Å": {"Bi–P": 3.25, "Bi–Bi": 3.62}, "lowest_mixture_of_other_formulas": [{"formula": "AgBi6O4(PO4)4", "space_group": "P-1", "share_of_atoms": 0.969, "formation_energy_eV_per_atom": -1.846, "structure_is_by_analogy": true}, {"formula": "Ag", "share_of_atoms": 0.031}], "energy_above_that_mixture_meV_per_atom": 5}, "notes_on_the_results": {"notes": ["Through its 5 O, Ag shares edges with 4 Bi, and corners with 2 Bi and 3 P. Through its 5 O, Bi1 shares edges with 1 Ag and 3 Bi, and corners with 2 Bi (Bi–O–Bi 120 to 135°) and 3 P. Through its 8 O, Bi2 shares edges with 2 Ag, 4 Bi and 2 P, and corners with 1 Ag, 1 Bi and 2 P. Through its 8 O, Bi3 shares edges with 1 Ag, 5 Bi and 2 P, and corners with 1 Ag, 1 Bi and 2 P. Through its 4 O, P1 shares edges with 2 Bi, and corners with 1 Ag and 4 Bi. Through its 4 O, P2 shares edges with 2 Bi, and corners with 2 Ag and 3 Bi.", "The relaxed crystal is itself among the listed phases, one built by analogy with a form of LiBi₃P₂O₁₀.", "No moments survive from a start with parallel spins.", "The band gap is indirect, from the zone-boundary point k = (0.5, 0, −0.5) to a point near k = (0.01, 0.41, −0.28). The least direct gap lies at the zone-boundary point k = (0, 0.5, −0.5). Here k is in the reciprocal axes of the conventional cell."]}, "run_times": {"relaxation_and_ground_state": ["The learned potential PET-MAD, first guess at the structure, which DFT may not use (16 atoms): 11 s on 4 vCPUs (AMD EPYC).", "r²SCAN single point, 2 runs (16 atoms): 10 s (48 k-points, spin-polarised) and 20 s (180 k-points) on 16 vCPUs (AMD EPYC).", "r²SCAN single point (16 atoms, 36 k-points): 17 s on 4 vCPUs (AMD EPYC).", "r²SCAN relaxation (16 atoms, 48 k-points, 9 steps): 19 s on 16 vCPUs (AMD EPYC).", "r²SCAN single point with band energies, 2 runs (16 atoms, 48 k-points): 13 s (bands at 60 k-points) and 23 s (bands at 185 k-points) on 16 vCPUs (AMD EPYC).", "r²SCAN single point with band energies (16 atoms, 48 k-points, bands at 15 k-points): 21 s on 4 vCPUs (AMD EPYC).", "r²SCAN+SOC single point with band energies, 2 runs (16 atoms, 36 k-points): 17 s (bands at 13 k-points) and 28 s (with a search for the band edges over many further k-points) on 16 vCPUs (AMD EPYC).", "Together these used 38 vCPU-minutes."]}}